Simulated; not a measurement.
{"stack_from_the_bottom_up": "Mo(110) | Cu2Al3(11-20)", "subject": "The electrical resistance and the adhesion of a clean, sharp join of two conductors, as at the floor of a via in a chip's wiring.", "series": ["Sharp joins with Mo(110) (what changes is the other conductor, and with it the match of the lattices)", "Sharp joins with Cu2Al3(11-20) (what changes is the other conductor, and with it the match of the lattices)"], "method": {"structure": "Plane-wave PAW r²SCAN in our DFT code, at 0 K, with a smooth cutoff centred on 450 eV and no spin–orbit coupling. The slab has 105 atoms and 74 Å², with vacuum beyond it and a dipole correction. Its crystals share one plane lattice, at which each bulk was relaxed along the normal. Each lead's outer planes keep that bulk's spacing, and the upper ones move as one block. The rest was relaxed with 10 k-points in the plane and 0.2 eV of Gaussian smearing, without spin.", "search": "The learned potentials PET-MAD-XS and PET-MAD proposed forms, in 900 relaxations and short anneals. Those varied each crystal's translation and twin, and the number of each lead's atoms at its face (by whole formula units), which come from or go to its bulk. The first, independent searches ended 0.00 and 0.02 J/m² over PET-MAD's lowest, and others went on from their forms, so a lower one may well exist. r²SCAN relaxed 7 forms, and the lowest that kept both leads' crystals whole is given. The faces, their terminations and orientation, and the repeat were chosen, and not searched. The interfaces were kept sharp, so mixing and reaction weren't tried.", "resistance": "Landauer transmission at zero bias between two semi-infinite perfect crystals, from plane-wave PAW DFT in our DFT code, in r²SCAN, PBEsol and LAK (the meta-GGA of Lebeda, Aschebrock and Kümmel), all on one structure. The junction's potential comes from a slab of 210 atoms, with about 15 Å or more of each crystal, k-points that span 38 Å or more, a Gaussian smearing of 0.1 eV and no search for lower electronic states. Each crystal's potential comes from a bulk run of its own. The plane waves fade out smoothly around 450 eV in r²SCAN, 360 eV in PBEsol and 570 eV in LAK. The conductance per area, G, is averaged over the electrons' energies at 300 K, with the atoms at rest, and is summed over 74 inequivalent k-points in r²SCAN, on a fixed mesh of 18×8. With G₁ and G₂ the perfect crystals' ballistic conductances, the specific resistance is 1/G − (1/G₁ + 1/G₂)/2, a formula that takes the arriving electrons' directions to be randomised. 1 fΩ m² is 10⁻¹⁵ Ω m².", "adhesion": "The work of adhesion parts two materials. A bare lead is left with a perfect, pure face, for which any atoms come from or go to its bulk. Each half keeps the stack's plane lattice, and was shaken and relaxed by r²SCAN, with no search for reconstructions. The energies are single points with 22 k-points and 0.15 eV of smearing, extrapolated to none, each with a search for lower electronic states, which tries other magnetic orders in r²SCAN only. PBEsol and RPBE use r²SCAN's structures, scaled evenly to their own mean volume of the two leads."}, "checks_and_errors": {"resistance": "This method missed its lab check. On sharp joins of 27 pairs of elemental metals, the main method differed from the resistances measured in cold, mostly sputtered multilayers by a factor of 1.8 on average, with 16 too high, and several off by over threefold. A magnet counted by a quarter of the sum of its two spins' resistances. Without the 4 pairs that mix most in those samples the mean factor was 1.6. Where two pairs' measurements differ by over 75%, it ordered them rightly 83% of the time. Through a layer of h-BN it was many orders of magnitude under the one measurement, whose transferred sheet may not have been in clean contact. We found no usable measurement for a conducting liner, a residue or a compound's join. As a second code, SIESTA with TBtrans repeated 88 of our smaller junctions in PBEsol, on the same structures and by the same formula. Of those, 53 had a liner or residue, and 81 were drawn at random. It gave no result on 2 more. It hadn't finished 2 more. Our DFT code's whole resistance differed from SIESTA's by a median 1.9%, and by at most 17%.", "adhesion": "Works of adhesion missed our lab check, on 12 similar pairs, nearly all with Cu. Clean cells at 0 K differed from the measurements, most of which were made hot, by 99% of their size on average (10 too high).", "our_tests_of_these_stacks": "In 12 stacks, longer leads with refined k-points moved the resistance by under 4%, but by 9% through graphene. In eight, denser k-points moved the work by under 1%. Relaxing 4 Å more of each lead moved the work by up to 3%, and the resistance by up to 4% in six joins and by 5, 9 and 21% through three crystalline films. In 12 joins drawn at random, a search of twice the effort from another seed found a form over 0.01 J/m² lower once, by 0.02 J/m². Another orientation can change both values far more. ", "limits": "A real join is often rough, mixed or contaminated. A small repeat has no widely spaced misfit dislocations, and fixes the crystals' orientation and strain."}, "layers_in_r²SCAN": {"lower Mo": {"crystal": "bcc", "surface_cells": 11, "principal_strains_in_the_plane_percent": [-1.9, -2.2], "strain_along_the_normal_percent": 1.8}, "upper Cu2Al3": {"crystal": "D513", "surface_cells": 2, "principal_strains_in_the_plane_percent": [2.3, 2.0], "strain_along_the_normal_percent": -1.3, "least_angle_between_its_closest_rows_and_those_of_the_crystal_below_deg": 9}, "atoms_added_to_the_lower_and_the_upper_lead's_perfect_face": [0, 0]}, "resistance": {"by_method": {"r²SCAN": {"specific_resistance_fOhm_m2": 2.24, "conductance_per_fOhm_m2": 0.2843, "perfect_crystal's_ballistic_conductance_per_fOhm_m2": {"lower Mo": 1.21, "upper Cu2Al3": 0.576}, "percent_of_channels_reflected": {"lower Mo": 76.5, "upper Cu2Al3": 50.7}, "percent_that_must_reflect_for_want_of_a_channel_at_the_same_wavevector_of_this_cell": {"lower Mo": 52.0, "upper Cu2Al3": 0.0}, "change_in_the_resistance_on_every_other_k_point_percent": -1.5}, "PBEsol": {"specific_resistance_fOhm_m2": 2.07, "conductance_per_fOhm_m2": 0.3046, "perfect_crystal's_ballistic_conductance_per_fOhm_m2": {"lower Mo": 1.25, "upper Cu2Al3": 0.617}, "percent_of_channels_reflected": {"lower Mo": 75.6, "upper Cu2Al3": 50.6}, "percent_that_must_reflect_for_want_of_a_channel_at_the_same_wavevector_of_this_cell": {"lower Mo": 50.0, "upper Cu2Al3": 0.0}, "change_in_the_resistance_on_every_other_k_point_percent": -2.7}, "LAK": {"specific_resistance_fOhm_m2": 2.35, "conductance_per_fOhm_m2": 0.273, "perfect_crystal's_ballistic_conductance_per_fOhm_m2": {"lower Mo": 1.17, "upper Cu2Al3": 0.566}, "percent_of_channels_reflected": {"lower Mo": 76.6, "upper Cu2Al3": 51.7}, "percent_that_must_reflect_for_want_of_a_channel_at_the_same_wavevector_of_this_cell": {"lower Mo": 51.0, "upper Cu2Al3": 0.0}, "change_in_the_resistance_on_every_other_k_point_percent": -0.5}}, "range_across_methods_as_percent_of_their_mean": 12.5, "what_it_adds_to_a_via_of_10_by_10_nm_in_r²SCAN_ohm": 22.4, "specific_resistance_if_the_join_scattered_every_electron_at_random_from_r²SCAN's_leads_fOhm_m2": 1.28}, "adhesion": {"lower Mo | upper Cu2Al3": {"work_of_adhesion_J_m2": {"r²SCAN": 3.38, "PBEsol": 3.53, "RPBE": 2.87}, "work_functions_of_the_parted_faces_in_r²SCAN_eV": {"lower half": 4.68, "upper half": 4.57}}}, "other_low_forms": [{"r²SCAN_energy_over_the_given_form_J_m2": 0.015, "r²SCAN_specific_resistance_fOhm_m2": 2.21}], "with_copper_for_comparison": {"Cu(111) | Mo(110)": {"specific_resistance_fOhm_m2": {"r²SCAN": 1.46, "PBEsol": 1.39, "LAK": 1.53}, "work_of_adhesion_J_m2": {"r²SCAN": 3.58, "PBEsol": 3.82, "RPBE": 2.85}}, "Cu(111) | Cu2Al3(11-20)": {"specific_resistance_fOhm_m2": {"r²SCAN": 1.1, "PBEsol": 1.03, "LAK": 1.11}, "work_of_adhesion_J_m2": {"r²SCAN": 2.49, "PBEsol": 2.64, "RPBE": 1.89}}}, "bonds_and_charges_in_r²SCAN": {"lower Mo | upper Cu2Al3": {"spacing_of_the_two_first_layers_A": 2.19, "their_ranges_of_heights_A": [0.11, 0.15], "pairs_of_the_two_materials": {"Mo-Al": {"shortest_A": 2.61, "within_3.19_A": {"per_nm2": 27.0, "mean_A": 2.81}}, "Mo-Cu": {"shortest_A": 2.62, "within_3.32_A": {"per_nm2": 20.3, "mean_A": 2.89}}}, "atoms_at_the_interface": {"lower Mo": {"Mo": {"atoms": 11}}, "upper Cu2Al3": {"Al": {"atoms": 6}, "Cu": {"atoms": 4}}}}, "the leads' deeper relaxed planes": {"lower Mo": {"Mo": {"atoms": 22}}, "upper Cu2Al3": {"Al": {"atoms": 12}, "Cu": {"atoms": 8}}}}, "structure": {"about": "The relaxed slab. Its first 22 atoms and its next 20 are perfect crystal, which the lower and the upper lead continue.", "cell_A": [[5.1084, 0.0, 0.0], [0.0, 14.4936, 0.0], [0.0, 0.0, 33.0]], "atoms_A": [["Mo", 0.464, 11.858, 8.769], ["Mo", 2.786, 13.176, 8.769], ["Mo", 0.0, 0.0, 8.769], ["Mo", 2.322, 1.318, 8.769], ["Mo", 4.644, 2.635, 8.769], ["Mo", 1.858, 3.953, 8.769], ["Mo", 4.18, 5.27, 8.769], ["Mo", 1.393, 6.588, 8.769], ["Mo", 3.715, 7.906, 8.769], ["Mo", 0.929, 9.223, 8.769], ["Mo", 3.251, 10.541, 8.769], ["Mo", 1.858, 11.2, 6.5], ["Mo", 4.18, 12.517, 6.5], ["Mo", 1.393, 13.835, 6.5], ["Mo", 3.715, 0.659, 6.5], ["Mo", 0.929, 1.976, 6.5], ["Mo", 3.251, 3.294, 6.5], ["Mo", 0.464, 4.612, 6.5], ["Mo", 2.786, 5.929, 6.5], ["Mo", 0.0, 7.247, 6.5], ["Mo", 2.322, 8.564, 6.5], ["Mo", 4.644, 9.882, 6.5], ["Al", 3.096, 9.297, 23.971], ["Al", 3.096, 2.05, 23.971], ["Al", 1.313, 14.097, 23.971], ["Al", 1.313, 6.851, 23.971], ["Al", 4.879, 11.743, 23.971], ["Al", 4.879, 4.496, 23.971], ["Cu", 3.925, 14.153, 23.971], ["Cu", 3.925, 6.906, 23.971], ["Cu", 2.267, 11.688, 23.971], ["Cu", 2.267, 4.441, 23.971], ["Al", 3.096, 12.92, 25.995], ["Al", 3.096, 5.674, 25.995], ["Al", 1.313, 3.227, 25.995], ["Al", 1.313, 10.474, 25.995], ["Al", 4.879, 0.873, 25.995], ["Al", 4.879, 8.12, 25.995], ["Cu", 3.925, 3.283, 25.995], ["Cu", 3.925, 10.53, 25.995], ["Cu", 2.267, 0.817, 25.995], ["Cu", 2.267, 8.064, 25.995], ["Mo", 1.408, 13.828, 15.559], ["Mo", 3.698, 0.666, 15.504], ["Mo", 0.912, 1.955, 15.607], ["Mo", 3.207, 3.306, 15.515], ["Mo", 0.427, 4.593, 15.537], ["Mo", 2.728, 5.952, 15.561], ["Mo", 0.024, 7.225, 15.594], ["Mo", 2.334, 8.592, 15.499], ["Mo", 4.697, 9.869, 15.576], ["Mo", 1.91, 11.195, 15.554], ["Mo", 4.219, 12.509, 15.527], ["Mo", 2.786, 13.175, 13.292], ["Mo", 0.007, 0.002, 13.295], ["Mo", 2.316, 1.317, 13.287], ["Mo", 4.633, 2.632, 13.285], ["Mo", 1.838, 3.946, 13.294], ["Mo", 4.167, 5.273, 13.312], ["Mo", 1.39, 6.585, 13.309], ["Mo", 3.731, 7.905, 13.31], ["Mo", 0.938, 9.225, 13.292], ["Mo", 3.267, 10.544, 13.29], ["Mo", 0.471, 11.855, 13.295], ["Mo", 4.185, 12.518, 11.033], ["Mo", 1.393, 13.833, 11.036], ["Mo", 3.712, 0.659, 11.031], ["Mo", 0.924, 1.976, 11.033], ["Mo", 3.249, 3.297, 11.035], ["Mo", 0.461, 4.613, 11.038], ["Mo", 2.783, 5.931, 11.041], ["Mo", 0.002, 7.243, 11.04], ["Mo", 2.324, 8.563, 11.038], ["Mo", 4.647, 9.88, 11.038], ["Mo", 1.862, 11.199, 11.033], ["Al", 2.859, 13.025, 17.74], ["Al", 4.121, 5.314, 17.695], ["Al", 1.731, 3.674, 17.754], ["Al", 1.074, 9.384, 17.797], ["Al", 5.081, 0.235, 17.705], ["Al", 3.633, 7.98, 17.674], ["Cu", 4.467, 2.79, 17.751], ["Cu", 0.539, 11.992, 17.675], ["Cu", 2.395, 1.035, 17.814], ["Cu", 3.484, 10.561, 17.821], ["Al", 3.194, 2.163, 19.836], ["Al", 2.953, 9.233, 19.884], ["Al", 1.312, 6.993, 19.759], ["Al", 1.3, 14.088, 19.912], ["Al", 5.088, 4.363, 19.945], ["Al", 4.672, 11.676, 19.896], ["Cu", 3.916, 6.77, 19.85], ["Cu", 3.854, 14.199, 19.888], ["Cu", 2.467, 4.599, 19.928], ["Cu", 2.079, 11.631, 19.781], ["Al", 3.12, 5.707, 21.964], ["Al", 3.036, 12.89, 21.867], ["Al", 1.228, 10.487, 21.912], ["Al", 1.393, 3.242, 21.95], ["Al", 4.864, 8.052, 21.884], ["Al", 4.901, 0.866, 21.933], ["Cu", 3.829, 10.467, 21.93], ["Cu", 3.972, 3.289, 21.931], ["Cu", 2.259, 8.094, 21.966], ["Cu", 2.319, 0.838, 21.889]]}, "run_times": ["r²SCAN relaxation of a bulk crystal, in our DFT code (1 atoms): 4 s on 8 vCPUs (AMD EPYC).", "r²SCAN relaxation of a bulk crystal, in our DFT code (5 atoms): 21 s on 16 vCPUs (AMD EPYC).", "r²SCAN relaxation of the bulk crystals on their common plane lattice, in our DFT code (5 atoms): 60 s on 16 vCPUs (AMD EPYC).", "search for the stack's forms with the learned potentials PET-MAD-XS and PET-MAD, 4 runs (105 atoms): 685 to 1,173 s each on 16 vCPUs (AMD EPYC, Intel Xeon).", "r²SCAN relaxation of the stack, in our DFT code, 7 runs (105 to 110 atoms): 327 to 1,270 s each on 16 vCPUs (AMD EPYC, Intel Xeon).", "r²SCAN single point of a strained bulk crystal, in our DFT code (5 atoms): 486 s on 16 vCPUs (Intel Xeon).", "r²SCAN single point, in our DFT code, 4 runs (50 to 105 atoms): 291 to 1,733 s each on 16 vCPUs (AMD EPYC, AMD EPYC 9R45, Intel Xeon).", "r²SCAN relaxation of one of the parted halves, in our DFT code, 2 runs (50 to 55 atoms): 60 to 75 s each on 16 vCPUs (AMD EPYC).", "PBEsol relaxation of a bulk crystal, in our DFT code (1 atoms): 6 s on 8 vCPUs (AMD EPYC).", "PBEsol relaxation of a bulk crystal, in our DFT code (5 atoms): 71 s on 16 vCPUs (Intel Xeon).", "PBEsol single point, in our DFT code, 3 runs (50 to 105 atoms): 122 to 495 s each on 16 vCPUs (AMD EPYC, Intel Xeon).", "RPBE relaxation of a bulk crystal, in our DFT code (1 atoms): 6 s on 8 vCPUs (AMD EPYC).", "RPBE relaxation of a bulk crystal, in our DFT code (5 atoms): 80 s on 16 vCPUs (Intel Xeon).", "RPBE single point, in our DFT code, 3 runs (50 to 105 atoms): 179 to 671 s each on 16 vCPUs (AMD EPYC, Intel Xeon 6975P-C).", "r²SCAN transmission in our DFT code, 2 runs (210 atoms): 93 to 108 s each on one H100.", "PBEsol transmission in our DFT code (210 atoms): 82 s on one H100.", "LAK transmission in our DFT code (210 atoms): 126 s on one H100."]}